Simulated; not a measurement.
{"formula": "CsAlP2O7", "space_group": "P2_1/c", "property": "electric field gradients and quadrupole couplings", "method": {"name": "r²SCAN", "program": "dft", "known_error": "In our tests on 74 crystals, 83 quadrupole couplings of various elements lay typically 10% from the measured ones, and within 25% four times in five, though small ones can be far off."}, "notes": ["The gradients are for atoms at rest. Vzz is the tensor's principal value of largest size. A coupling is the size of eQVzz/h, for the isotope's tabulated quadrupole moment Q (Stone, IAEA, INDC(NDS)-0833, 2021). A site's number counts its element's sites in the structure's order.", "The remaining notes are on the crystal's structure and ground state.", "The gap in r²SCAN is typically 20 to 30% too narrow, by our tests."], "caution": "Some of these results are doubtful; see the notes after them.", "values": {"sites": {"Cs": {"Vzz_1e21_V_per_m2": -14.6, "asymmetry": 0.97, "isotope": "133Cs", "quadrupole_coupling_size_MHz": 1.21, "highest_NQR_line_MHz": 0.233}, "Al": {"Vzz_1e21_V_per_m2": 0.73, "asymmetry": 0.25, "Vzz_axis": "towards a neighbouring O", "isotope": "27Al", "quadrupole_coupling_size_MHz": 2.6, "highest_NQR_line_MHz": 0.769}, "P1": {"Vzz_1e21_V_per_m2": 5.18, "asymmetry": 0.04}, "P2": {"Vzz_1e21_V_per_m2": 5.21, "asymmetry": 0.05}, "O1": {"Vzz_1e21_V_per_m2": 10.6, "asymmetry": 0.1, "isotope": "17O", "quadrupole_coupling_size_MHz": 6.56, "highest_NQR_line_MHz": 1.97}, "O2": {"Vzz_1e21_V_per_m2": 9.73, "asymmetry": 0.28, "isotope": "17O", "quadrupole_coupling_size_MHz": 6.03, "highest_NQR_line_MHz": 1.78}, "O3": {"Vzz_1e21_V_per_m2": 10.6, "asymmetry": 0.16, "isotope": "17O", "quadrupole_coupling_size_MHz": 6.56, "highest_NQR_line_MHz": 1.96}, "O4": {"Vzz_1e21_V_per_m2": 12.8, "asymmetry": 0.6, "isotope": "17O", "quadrupole_coupling_size_MHz": 7.95, "highest_NQR_line_MHz": 2.25}, "O5": {"Vzz_1e21_V_per_m2": 10.6, "asymmetry": 0.16, "isotope": "17O", "quadrupole_coupling_size_MHz": 6.56, "highest_NQR_line_MHz": 1.96}, "O6": {"Vzz_1e21_V_per_m2": 10.6, "asymmetry": 0.11, "isotope": "17O", "quadrupole_coupling_size_MHz": 6.57, "highest_NQR_line_MHz": 1.97}, "O7": {"Vzz_1e21_V_per_m2": 9.76, "asymmetry": 0.28, "isotope": "17O", "quadrupole_coupling_size_MHz": 6.04, "highest_NQR_line_MHz": 1.79}}}, "structure": {"cell": {"a": 7.705, "b": 9.641, "c": 8.3, "beta": 104.89}, "sites": [["Cs", "4e", 0.2469, 0.2477, 0.0022], ["Al", "4e", 0.2495, 0.5995, 0.2505], ["P", "4e", 0.103, 0.6082, 0.8283], ["P", "4e", 0.3999, 0.6099, 0.6726], ["O", "4e", 0.071, 0.0344, 0.753], ["O", "4e", 0.0877, 0.7585, 0.771], ["O", "4e", 0.1645, 0.5905, 0.0138], ["O", "4e", 0.2535, 0.5344, 0.7525], ["O", "4e", 0.3344, 0.5914, 0.4873], ["O", "4e", 0.4241, 0.0378, 0.749], ["O", "4e", 0.4138, 0.7396, 0.2292]], "relaxed_in": "r²SCAN", "starting_structure": "a guess, made by putting other elements into another crystal's structure, and relaxing or resizing it with learned potentials"}, "ground_state": {"method": "r²SCAN", "program": "dft", "energy_above_hull_meV_per_atom": 0, "magnetic_order": "none"}, "notes_on_the_results": {"notes": ["By Löwdin's projections, Al's p orbital along the axis of Vzz holds 0.41 electrons, and the two across it 0.42 each on average. These counts move charge from anions to cations, so they compare only between sites with like neighbours, and to about 0.03 electron. In our tests an imbalance of under 0.2 electron followed the gradient poorly.", "Where the asymmetry is near 1, Vzz's sign and axis say little.", "The remaining notes are on the crystal's structure and ground state.", "The crystal's relaxation moved far from the starting structure."]}, "run_times": {"this_property": ["r²SCAN single point with electric field gradients (44 atoms, 72 k-points): 29 s on 16 vCPUs (Intel Xeon).", "r²SCAN single point (44 atoms, 72 k-points): 51 s on 16 vCPUs (Intel Xeon).", "Together these used 21 vCPU-minutes."]}}